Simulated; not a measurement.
{"formula": "RbLiSrCl4", "space_group": "P2_1/m", "property": "band gap", "method": {"name": "HSE06, without phonons or spin–orbit coupling, but for the values that name the coupling", "program": "dft"}, "values": {"band_gap_eV": 6.42, "gap_type": "direct", "valence_top_at": "Γ", "conduction_bottom_at": "Γ", "least_direct_gap_eV": 6.42, "band_gap_with_spin_orbit_eV": 6.41}, "structure": {"cell": {"a": 6.722, "b": 6.769, "c": 8.836, "beta": 109.27}, "sites": [["Rb", "2e", 0.2391, 0.25, 0.4376], ["Li", "2e", 0.7203, 0.25, 0.8106], ["Sr", "2e", 0.271, 0.25, 0.9459], ["Cl", "2e", 0.9184, 0.25, 0.646], ["Cl", "2e", 0.9277, 0.25, 0.0756], ["Cl", "4f", 0.4855, -0.0046, 0.7784]], "relaxed_in": "r²SCAN+rVV10", "starting_structure": "a calculated one from the Alexandria database"}, "ground_state": {"method": "r²SCAN+rVV10", "program": "dft", "energy_above_hull_meV_per_atom": 38, "band_gap_eV": 5.7, "magnetic_order": "none"}, "notes_on_the_results": {"notes": ["The gap with spin–orbit coupling is HSE06's, less the 0.01 eV that the coupling takes from the gap in r²SCAN on this structure."], "on_the_method": {"known_error": "In our tests on 19 halides to which it gave over 6 eV, HSE06 was 2 eV narrower than the measured gap on average."}}, "run_times": {"this_property": ["HSE06 single point with band energies (14 atoms, 18 k-points, bands at 3 k-points): 19 s on 16 vCPUs (Intel Xeon).", "r²SCAN single point, 2 runs (14 atoms): 10 s (24 k-points) and 23 s (96 k-points) on 4 vCPUs (Intel Xeon).", "r²SCAN single point with band energies (14 atoms, 24 k-points, bands at 84 k-points): 11 s on 16 vCPUs (Intel Xeon).", "r²SCAN single point with band energies (14 atoms, 24 k-points, bands at 22 k-points): 33 s on 4 vCPUs (Intel Xeon).", "r²SCAN+SOC single point with band energies (14 atoms, 24 k-points, with a search for the band edges over many further k-points): 22 s on 16 vCPUs (Intel Xeon).", "Together these used 18 vCPU-minutes.", "Of these, the runs added for a study of the band edges with spin–orbit coupling (methods run: r²SCAN, r²SCAN+SOC) used 13 vCPU-minutes.", "A calculation may also rest on runs that weren't added for it."]}}